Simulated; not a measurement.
{"formula": "C10H10N2O7S2Zn2", "space_group": "C2/c", "property": "orbital make-up of the electronic states", "method": {"name": "r²SCAN+rVV10, with Löwdin's projections of the states", "program": "our DFT code", "known_error": "In our tests on 61 crystals, our DFT code and VASP agreed within 0.05 eV on a centre and 1 point on a share nine times in ten, but another choice of orbitals often changes a share by 10 to 60% of itself, and typically moves a centre by 0.1 eV, or by 0.3 for an early metal's d and 0.7 for a metal's p."}, "notes": ["Our DFT code projects the states on free atoms' orbitals, made orthogonal by Löwdin's method, and our own script averages over energy, so counts and shares are approximate.", "A shell's centre is the mean energy of the middle 80% of its filled states, over all its element's atoms, and its marks are the means around their 10% and 90% points. Its count includes its share of the bonds, so a formally empty shell has one too.", "In our tests against measurement (in arXiv:1505.05245 and arXiv:2007.11150), r²SCAN put the d states of Zn and Cd 1.6 to 3.2 eV too high.", "Energies are from the valence-band top, and states are counted down to −12 eV, or −17 for Zn 3d. A shell may have gaps between its marks, so its centre is a mean and needn't be a level. Weight in a distant band can pull a mark far out, and the centre too.", "The shares of the highest filled and the lowest empty state are means over any states that are degenerate with them. Those within 0.3 eV can differ, since a flatter band nearby can outweigh that state.", "The rest of the states lies in shells that aren't named, such as most elements' outer s, or in no orbital, as between the atoms. Most metals' empty p shells aren't projected on, so their neighbours' counts and shares take in part of that weight.", "The remaining notes are on the crystal's structure and ground state.", "The gap in r²SCAN+rVV10 is typically 20 to 30% too narrow, by our tests."], "caution": "Some of these results are doubtful; see the notes after them.", "values": {"filled_shells": {"N 2p": {"electrons_per_atom": 3.7, "centre_eV": -5.01, "lower_mark_eV": -10.1, "upper_mark_eV": -1.6}, "H 1s": {"electrons_per_atom": 0.6, "centre_eV": -6.17, "lower_mark_eV": -9.9, "upper_mark_eV": -3.4}, "Zn 3d": {"electrons_per_atom": 9.9, "centre_eV": -4.78, "lower_mark_eV": -6.3, "upper_mark_eV": -2.9}, "C 2p": {"electrons_per_atom": 2.7, "centre_eV": -5.08, "lower_mark_eV": -9.6, "upper_mark_eV": -1.5}, "O 2p": {"electrons_per_atom": 5.0, "centre_eV": -3.5, "lower_mark_eV": -7.6, "upper_mark_eV": -0.9}, "S 3p": {"electrons_per_atom": 2.1, "centre_eV": -5.12, "lower_mark_eV": -7.4, "upper_mark_eV": -0.4}}, "shares_within_0.3_eV_of_the_valence_band_top_percent": {"O 2p": 55, "S 3p": 19, "Zn 3d": 3, "C 2p": 2, "N 2p": 1, "the rest": 20}, "shares_within_0.3_eV_of_the_conduction_band_bottom_percent": {"C 2p": 70, "N 2p": 26, "the rest": 3}, "shares_of_the_highest_filled_state_percent": {"O 2p": 57, "S 3p": 18, "Zn 3d": 4, "C 2p": 1, "N 2p": 1, "the rest": 19}, "shares_of_the_lowest_empty_state_percent": {"C 2p": 68, "N 2p": 28, "the rest": 3}}, "structure": {"cell": {"a": 16.328, "b": 4.687, "c": 19.205, "beta": 102.11}, "sites": [["N", "8f", 0.1362, 0.1253, 0.3825], ["H", "8f", 0.0308, 0.2708, 0.6076], ["H", "8f", 0.0421, 0.3413, 0.2373], ["H", "8f", 0.0676, 0.1788, 0.8159], ["H", "8f", 0.1065, 0.3414, 0.5412], ["H", "8f", 0.1955, 0.4237, 0.4547], ["Zn", "8f", 0.2135, 0.195, 0.3157], ["C", "8f", 0.0189, 0.1183, 0.9103], ["C", "8f", 0.0283, 0.0259, 0.4753], ["C", "8f", 0.0738, 0.065, 0.866], ["C", "8f", 0.0938, 0.2233, 0.4917], ["C", "8f", 0.1453, 0.268, 0.4441], ["O", "4e", 0, 0.4657, 0.25], ["O", "8f", 0.1388, 0.1438, 0.2235], ["O", "8f", 0.1765, 0.474, 0.6488], ["O", "8f", 0.2402, 0.3962, 0.8311], ["S", "8f", 0.1676, 0.201, 0.1534]], "relaxed_in": "r²SCAN+rVV10", "starting_structure": "a measured one from the Crystallography Open Database"}, "ground_state": {"method": "r²SCAN+rVV10", "program": "our DFT code", "energy_above_hull_meV_per_atom": 241, "magnetic_order": "none"}, "notes_on_the_results": {"notes": ["What a shell has below the lowest energy that is counted, as in the 2s bands of N, O and F, is left out, so its count can be short. That limit may run through a band here, so the marks and centres of N 2p may depend on it."]}, "run_times": {"this_property": ["Our DFT code, r²SCAN+rVV10 single point with density of states (66 atoms, 108 k-points, 507-point k-mesh for the density of states): 3.7 min on 16 vCPUs (AMD EPYC)."]}}